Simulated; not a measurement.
{"formula": "DyAgSi", "space_group": "P-62m", "property": "band gap", "method": {"name": "HSE06, without phonons or spin–orbit coupling", "program": "our DFT code", "known_error": "In our tests HSE06 closed several narrow gaps, of up to 0.3 eV, and an optical one of 0.75 eV. A zero can also be false where the real crystal has a lower symmetry."}, "notes": ["The remaining notes are on the crystal's structure and ground state.", "Dy is calculated as trivalent, with its 4f electrons held in the core, so their moment and levels are left out. Its PAW file is pslibrary's, regenerated with an added f projector that was set by agreement with VASP."], "caution": "The crystal's structure or ground state is in some doubt; see the notes after the results.", "values": {"band_gap_eV": 0.0}, "structure": {"cell": {"a": 7.018, "c": 4.181}, "sites": [["Dy", "3f", 0.4178, 0, 0], ["Ag", "3g", 0.7498, 0, 0.5], ["Si", "1a", 0, 0, 0], ["Si", "2d", "1/3", "2/3", 0.5]], "relaxed_in": "r²SCAN", "starting_structure": "a calculated one from the Materials Project"}, "ground_state": {"method": "r²SCAN", "program": "our DFT code", "energy_above_hull_meV_per_atom": 0, "band_gap_eV": 0.0, "magnetic_order_without_4f_moments": "none"}, "notes_on_the_results": {"notes": ["The valence and conduction bands overlap, by at least 0.26 eV.", "The remaining notes are on the crystal's structure and ground state.", "Learned potentials relaxed some other structures of this formula and put them higher, and DFT didn't calculate them, so one may still be lower."]}, "run_times": {"this_property": ["Our DFT code, HSE06 single point with band energies (9 atoms, 112 k-points, bands at 5 k-points): 1.9 min on 16 vCPUs (AMD EPYC)."]}}